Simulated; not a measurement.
{"material": "HfO2 with Ce on 12.5% of the cation sites, with the dopants filling adjacent cation planes in turn, normal to the polar phase's b axis, stress-free", "series": ["HfO2 with 4 Ce on cation sites, in a cell of 32 formula units, stress-free: the dopants' arrangement changes", "HfO2 with 4 X on cation sites, in a cell of 32 formula units, with the dopants filling adjacent cation planes in turn, normal to the polar phase's b axis, stress-free: the element X changes", "HfO2 with n Ce on cation sites, in a cell of 32 formula units, with the dopants filling adjacent cation planes in turn, normal to the polar phase's b axis, stress-free: the number n changes"], "method": "Plane-wave PAW DFT in our DFT code, with static nuclei, in a neutral periodic cell of 32 formula units, Hf28Ce4O64. Structures were searched with the learned potential PET-MAD, which also proposed the steps, and relaxed on r²SCAN+rVV10's forces at the k-point (¼, ¼, ¼). Values in r²SCAN, PBEsol and LDA are each relaxed again in that functional, on its own lattice, and HSE06's are single points on the r²SCAN+rVV10 structures. Energies, gaps and charges are taken on four k-points that include Γ, after a search for lower electronic states, which also tries spin in the main method, and in the others if the gap is narrow. A gap is between the last filled and the first empty level there, a defect's included. The smooth cutoff is centred at 570 eV, or 510 eV in HSE06. The cell's edges are free and its angles held, but for the monoclinic phase's own. The polar phase's long axis is a, its polar and spacer layers alternate along b, and its polar axis is c. Space groups are those of the pure oxides. Each phase was tested for a plateau by relaxing its atoms further, towards 0.001 eV/Å, and then its cell if they moved, and any fall of over 0.5 meV per formula unit was kept. Coordinations are Hoppe's effective ones, with their weighted bond lengths. The search for the tetragonal phase leans against forms in which Hf and Zr lose their eighth bond, and of two searches for a sevenfold phase, one that keeps it whole is preferred to one that half collapses. Two cells' levels are lined up by the mean electrostatic potential at their O atoms. There is no vibrational, surface or interface energy.", "known_errors": ["The checks against measurements give mean differences, for r²SCAN+rVV10 unless another method is named. Our marks were set beforehand. A value's is in brackets, and changes between compositions or stresses have to be within 50% of their size, with 80% going the right way.", "The polar phase's lattice constants, against measured ones of HfO2 with Ce, Y or Zr and of ZrO2: 0.6% off on 16 values (mark 1%). This met our marks.", "The HSE06 gap, against a film of Hf0.5Zr0.5O2: 6% too high on 1 value (mark 10%). This met our marks.", "The tetragonal phase's energy over the monoclinic's at 0 K, against the heats of that change in hot HfO2 and ZrO2: 28% too high on 2 values (mark 30%); the change is 98% off. This missed our marks.", "Whether the dopants with which one lab found a high remanent polarisation (Y, La, Sr, Ba, Nd, Sm and Er) favour polar over monoclinic HfO2, at 6.25%, more than those with a low one (Al, Ga, In, Mg, Co and Ni): 42 of 42 pairs go the right way. This met our marks. The order within either group wasn't tested.", "Which way HfO2's phases move with more Y, Sr, Ba, Mg or Ce, against experiment: 5 of 6 go the right way. This met our marks. The wrong one is Mg's.", "Other dopants weren't checked, nor the effects of vacancies or strain.", "VASP's r²SCAN+rVV10 differs by 6% on 23 energies (of 36 meV per formula unit on average).", "In undoped crystals, on 33 energies (of 47 meV per formula unit on average), the differences from the RPA are 6% for r²SCAN+rVV10, 33% for r²SCAN, 13% for PBEsol, 35% for LDA and 50% for HSE06.", "A doped cell's stress-free phases are searched twice, the second time harder. So a lower form may remain.", "Another quasi-random arrangement of the dopants changed 84 energies between phases by 24% on average, and 28 meV per formula unit at most."], "doubts": ["Some of these results are doubtful; see the notes after them."], "energy_over_the_polar_phase_meV_per_formula_unit": {"antipolar orthorhombic (Pbca)": {"r²SCAN+rVV10": -12.0, "r²SCAN": -8.1, "PBEsol": -9.0, "LDA": -10.4, "HSE06": -5.3, "methods_agree_on_the_sign": "yes"}, "tetragonal (P4₂/nmc)": {"r²SCAN+rVV10": 52.7, "r²SCAN": 51.7, "PBEsol": 44.9, "LDA": 35.0, "HSE06": 50.9, "methods_agree_on_the_sign": "yes"}, "non-polar orthorhombic (Pbcn)": {"r²SCAN+rVV10": 55.7, "r²SCAN": 16.1, "PBEsol": 55.0, "HSE06": -3.7, "methods_agree_on_the_sign": "no among these, but there is no value in LDA"}}, "lowest_of_these": {"r²SCAN+rVV10": "antipolar", "r²SCAN": "antipolar", "PBEsol": "antipolar", "LDA": "antipolar", "HSE06": "antipolar or Pbcn (within 2 meV)", "note": "In r²SCAN+rVV10 a cell that isn't counted as its phase lies lower still: the monoclinic start's end."}, "changes": {"from": "HfO2 with Ce on 12.5% of the cation sites, stress-free", "the polar phase's own energy, in meV per formula unit": {"r²SCAN+rVV10": -1.6, "r²SCAN": -1.5, "PBEsol": -1.4, "LDA": -1.9, "HSE06": -1.2, "methods_agree_on_the_sign": "too close to tell"}, "the antipolar orthorhombic (Pbca) phase's energy over the polar phase's, in meV per formula unit": {"r²SCAN+rVV10": -2.9, "r²SCAN": -2.8, "PBEsol": -2.7, "LDA": -2.7, "HSE06": -2.0, "methods_agree_on_the_sign": "too close to tell"}, "the tetragonal (P4₂/nmc) phase's energy over the polar phase's, in meV per formula unit": {"r²SCAN+rVV10": 12.3, "r²SCAN": 9.2, "PBEsol": 9.9, "LDA": 5.7, "HSE06": 5.7, "methods_agree_on_the_sign": "yes", "note": "In the other case the tetragonal cell has lost many of its eighth bonds."}, "the non-polar orthorhombic (Pbcn) phase's energy over the polar phase's, in meV per formula unit": {"r²SCAN+rVV10": -7.3, "r²SCAN": -8.0, "PBEsol": -6.8, "HSE06": -9.6, "methods_agree_on_the_sign": "yes among these, but there is no value in LDA", "note": "The other case's record lists a doubt on this."}, "the polar phase's gap, in eV": {"r²SCAN+rVV10": 0.05, "r²SCAN": 0.05, "PBEsol": 0.04, "LDA": 0.04, "HSE06": 0.04, "methods_agree_on_the_sign": "yes"}, "the polar phase's last filled and first empty levels, in eV": {"HSE06": [0.01, 0.05]}}, "phases": {"polar orthorhombic (Pca2₁)": {"search": "PET-MAD relaxed 51 starts, of which 51 kept this phase, and r²SCAN+rVV10 refined 2.", "r²SCAN+rVV10": {"a_b_c_A": [5.268, 5.077, 5.104], "volume_per_cation_site_A3": 34.13, "by_element": {"Ce": {"coordination": 6.8, "bond_A": 2.272, "bader_charge_e": 2.42}, "Hf": {"coordination": 6.8, "bond_A": 2.136, "bader_charge_e": 2.73}, "O": {"coordination": 3.4, "bond_A": 2.147, "bader_charge_e": -1.35}}, "mean_anion_shifts_from_fluorite_A": {"tetragonal_along_a": 0.338, "polar_along_c": 0.266, "antipolar_along_c": 0.27}, "rms_shift_from_the_pure_phase_A": 0.11}, "r²SCAN": {"a_b_c_A": [5.285, 5.09, 5.119]}, "PBEsol": {"a_b_c_A": [5.261, 5.075, 5.102]}, "LDA": {"a_b_c_A": [5.213, 5.036, 5.06]}, "gap_eV": {"r²SCAN+rVV10": 2.35, "r²SCAN": 2.31, "PBEsol": 2.06, "LDA": 2.12, "HSE06": 3.93}}, "monoclinic (P2₁/c)": {"search": "PET-MAD relaxed 51 starts, of which 41 kept this phase, and r²SCAN+rVV10 refined 2.", "not_found": "In r²SCAN+rVV10 it distorted past our own limits for counting it as that phase. It ended 0.20 Å rms from the pure monoclinic phase, with 4 atoms over 0.7 Å from its sites, and 19% of the way to the polar phase. That end lies at -17.1 meV per formula unit from the polar phase."}, "antipolar orthorhombic (Pbca)": {"search": "PET-MAD relaxed 51 starts, of which 51 kept this phase, and r²SCAN+rVV10 refined 2.", "r²SCAN+rVV10": {"a_b_c_A": [5.255, 5.057, 5.101], "volume_per_cation_site_A3": 33.89, "by_element": {"Ce": {"coordination": 6.8, "bond_A": 2.269, "bader_charge_e": 2.41}, "Hf": {"coordination": 6.8, "bond_A": 2.139, "bader_charge_e": 2.73}, "O": {"coordination": 3.4, "bond_A": 2.149, "bader_charge_e": -1.34}}}, "r²SCAN": {"a_b_c_A": [5.264, 5.073, 5.118]}, "PBEsol": {"a_b_c_A": [5.25, 5.056, 5.099]}, "LDA": {"a_b_c_A": [5.207, 5.016, 5.056]}, "gap_eV": {"r²SCAN+rVV10": 2.45, "r²SCAN": 2.41, "PBEsol": 2.16, "LDA": 2.23, "HSE06": 4.04}, "last_filled_and_first_empty_levels'_shifts_from_the_polar_phase_eV": {"HSE06": [-0.11, 0.0]}}, "tetragonal (P4₂/nmc)": {"search": "PET-MAD relaxed 51 starts, of which 51 kept this phase, and r²SCAN+rVV10 refined 5.", "r²SCAN+rVV10": {"a_b_c_A": [5.209, 5.097, 5.102], "volume_per_cation_site_A3": 33.87, "by_element": {"Ce": {"coordination": 7.8, "bond_A": 2.301, "bader_charge_e": 2.42}, "Hf": {"coordination": 6.5, "bond_A": 2.14, "bader_charge_e": 2.74}, "O": {"coordination": 3.3, "bond_A": 2.16, "bader_charge_e": -1.35}}, "rms_shift_from_the_pure_phase_A": 0.1, "share_of_Hf_and_Zr_with_eight_bonds_of_those_that_vacancies_allow": 1}, "r²SCAN": {"a_b_c_A": [5.226, 5.113, 5.146]}, "PBEsol": {"a_b_c_A": [5.195, 5.092, 5.099]}, "LDA": {"a_b_c_A": [5.13, 5.052, 5.058]}, "gap_eV": {"r²SCAN+rVV10": 2.61, "r²SCAN": 2.45, "PBEsol": 2.31, "LDA": 2.37, "HSE06": 4.11}, "last_filled_and_first_empty_levels'_shifts_from_the_polar_phase_eV": {"HSE06": [-0.18, 0.0]}}, "non-polar orthorhombic (Pbcn)": {"search": "PET-MAD relaxed 51 starts, of which 51 kept this phase, and r²SCAN+rVV10 refined 2.", "r²SCAN+rVV10": {"a_b_c_A": [5.67, 4.992, 5.228], "volume_per_cation_site_A3": 36.99, "by_element": {"Ce": {"coordination": 6.2, "bond_A": 2.263, "bader_charge_e": 2.44}, "Hf": {"coordination": 5.8, "bond_A": 2.083, "bader_charge_e": 2.73}, "O": {"coordination": 2.9, "bond_A": 2.098, "bader_charge_e": -1.35}}}, "r²SCAN": {"a_b_c_A": [5.723, 4.985, 5.255]}, "PBEsol": {"a_b_c_A": [5.673, 4.99, 5.224]}, "gap_eV": {"r²SCAN+rVV10": 2.32, "r²SCAN": 2.3, "PBEsol": 2.07, "HSE06": 3.92}, "last_filled_and_first_empty_levels'_shifts_from_the_polar_phase_eV": {"HSE06": [-0.29, -0.3]}}}, "r²SCAN+rVV10_structure_of_the_polar_phase": {"cell_A": [[10.536, 0.0, 0.0], [0.0, 10.154, 0.0], [0.0, 0.0, 10.208]], "fractional_positions": {"Ce": "0.0047 0.0020 0.0111; 0.0112 0.0022 0.5004; 0.2434 0.0025 0.7575; 0.7392 0.0006 0.7549", "Hf": "0.9850 0.2483 0.2544; 0.9872 0.2484 0.7530; 0.0174 0.5110 0.9985; 0.0181 0.5081 0.4979; 0.9841 0.7362 0.2470; 0.9817 0.7311 0.7430; 0.2378 0.0117 0.2522; 0.2646 0.2475 0.0025; 0.2662 0.2425 0.5013; 0.2342 0.5092 0.2499; 0.2350 0.5092 0.7490; 0.2701 0.7383 0.0017; 0.2692 0.7373 0.4953; 0.5132 0.0128 0.0035; 0.5173 0.0101 0.4967; 0.4836 0.2437 0.2513; 0.4861 0.2459 0.7500; 0.5156 0.5105 0.9990; 0.5162 0.5075 0.4977; 0.4839 0.7449 0.2498; 0.4834 0.7373 0.7455; 0.7316 0.0121 0.2485; 0.7636 0.2512 0.0030; 0.7643 0.2455 0.5026; 0.7309 0.5093 0.2477; 0.7332 0.5092 0.7469; 0.7640 0.7379 0.9974; 0.7640 0.7360 0.4906", "O": "0.1353 0.1488 0.1307; 0.1237 0.1523 0.3725; 0.1321 0.1545 0.6261; 0.1207 0.1562 0.8789; 0.0667 0.4142 0.1800; 0.1852 0.4122 0.4301; 0.0668 0.4158 0.6815; 0.1846 0.4160 0.9313; 0.1350 0.6461 0.1241; 0.1164 0.6435 0.3726; 0.1348 0.6430 0.6211; 0.1155 0.6469 0.8735; 0.0716 0.9095 0.2033; 0.1943 0.9084 0.4318; 0.0686 0.9011 0.6890; 0.1772 0.9022 0.9465; 0.3828 0.1095 0.1290; 0.3682 0.1066 0.3771; 0.3912 0.1136 0.6220; 0.3729 0.1179 0.8838; 0.3174 0.3440 0.1807; 0.4329 0.3423 0.4280; 0.3169 0.3419 0.6816; 0.4315 0.3485 0.9287; 0.3849 0.6079 0.1236; 0.3679 0.6054 0.3716; 0.3847 0.5994 0.6222; 0.3677 0.6085 0.8729; 0.3209 0.8429 0.1761; 0.4360 0.8396 0.4264; 0.3202 0.8266 0.6702; 0.4234 0.8516 0.9162; 0.6320 0.1477 0.1261; 0.6143 0.1447 0.3737; 0.6304 0.1502 0.6218; 0.6130 0.1496 0.8805; 0.5664 0.4102 0.1763; 0.6826 0.4105 0.4265; 0.5675 0.4117 0.6774; 0.6820 0.4150 0.9278; 0.6334 0.6475 0.1255; 0.6149 0.6431 0.3729; 0.6340 0.6443 0.6229; 0.6156 0.6474 0.8741; 0.5662 0.9130 0.1828; 0.6849 0.9093 0.4244; 0.5624 0.9043 0.6712; 0.6706 0.9061 0.9426; 0.8764 0.1199 0.1334; 0.8582 0.1155 0.3729; 0.8851 0.1212 0.6276; 0.8643 0.1245 0.8793; 0.8186 0.3494 0.1784; 0.9349 0.3418 0.4314; 0.8172 0.3461 0.6797; 0.9329 0.3481 0.9315; 0.8824 0.6105 0.1183; 0.8665 0.6000 0.3677; 0.8813 0.6012 0.6177; 0.8663 0.6041 0.8698; 0.8278 0.8532 0.1612; 0.9267 0.8280 0.4150; 0.8286 0.8380 0.6526; 0.9093 0.8437 0.8998"}}, "notes_on_the_results": {"doubts": ["Of the Hf and Zr that could have eight bonds in the tetragonal cell, fewer keep them in r²SCAN (50%) than in r²SCAN+rVV10 (100%). So that cell has distorted there, and part of the difference between the functionals is one of structure.", "In LDA, the Pbcn phase relaxed to a structure nearer to the polar phase. It ended 0.12 Å rms from the pure polar phase, with 0 atoms over 0.7 Å from its sites, and 9% of the way to another variant of it."]}, "run_times": ["one phase's search with PET-MAD, and its r²SCAN+rVV10 relaxations in our DFT code, 10 runs (96 atoms): 151 to 555 s each on 8 vCPUs (AMD EPYC, Intel Xeon).", "tighter r²SCAN+rVV10 relaxations of the phases in our DFT code, 4 runs (96 atoms): 129 to 498 s each on 8 vCPUs (Intel Xeon).", "r²SCAN+rVV10 single points in our DFT code, with a search for lower electronic states and Bader charges (96 atoms): 7,518 s on 8 vCPUs (Intel Xeon).", "the phases, bands and saddle relaxed again in r²SCAN, in our DFT code, with steps from PET-MAD (96 atoms): 2,995 s on 8 vCPUs (Intel Xeon).", "tighter r²SCAN relaxations of the phases in our DFT code (96 atoms): 392 s on 8 vCPUs (AMD EPYC).", "r²SCAN single points in our DFT code, with a search for lower electronic states (96 atoms): 875 s on 8 vCPUs (AMD EPYC).", "the phases, bands and saddle relaxed again in PBEsol, in our DFT code, with steps from PET-MAD (96 atoms): 2,748 s on 8 vCPUs (AMD EPYC).", "tighter PBEsol relaxations of the phases in our DFT code (96 atoms): 821 s on 8 vCPUs (Intel Xeon).", "PBEsol single points in our DFT code, with a search for lower electronic states (96 atoms): 1,320 s on 8 vCPUs (Intel Xeon).", "the phases, bands and saddle relaxed again in LDA, in our DFT code, with steps from PET-MAD (96 atoms): 3,734 s on 8 vCPUs (Intel Xeon).", "tighter LDA relaxations of the phases in our DFT code (96 atoms): 194 s on 8 vCPUs (Intel Xeon).", "LDA single points in our DFT code, with a search for lower electronic states (96 atoms): 1,055 s on 8 vCPUs (Intel Xeon).", "HSE06 single points in our DFT code, with a search for lower electronic states, 2 runs (96 atoms): 102 to 115 s each on one H100.", "r²SCAN+rVV10 single points in our DFT code, with a search for lower electronic states (96 atoms): 637 s on 8 vCPUs (Intel Xeon)."]}